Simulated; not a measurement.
{"formula": "Hf2ZrSb", "space_group": "Cmcm", "property": "relaxed structure and formation energy", "method": {"name": "r²SCAN", "program": "dft", "known_error": "On compounds other than oxides and halides in our tests, it missed measured formation enthalpies by 0.06 eV per atom and volumes by 1.6% on average. Its competing phases and elements may have used any of our builds. Put on one zero, their energies agreed within 0.13 meV per atom in nine of ten, but about one magnetic run in fifty ended in another state."}, "notes": ["A learned potential took the relaxation's first steps, and DFT finished it. No distortion of lower symmetry was looked for, except any that an order of spins or orbitals brings, so the crystal may be unstable against one.", "The values with spin–orbit coupling rest on a further run, with no atom moved. All the others leave it out.", "The hull is built from a list of measured and predicted phases of these elements, in the same method. Most of those were relaxed by a learned potential and then loosely by DFT, which in a few left the potential's cell as it was.", "In our tests the cohesive energies of 22 transition metals missed by 0.4 eV per atom on average, and a compound carries its elements' errors in proportion.", "The states at the Fermi level are averaged over about 0.1 eV.", "The formation energy is relative to hcp Hf, ω-Zr (lower in r²SCAN than its usual form) and rhombohedral Sb."], "caution": "Some of these results are doubtful; see the notes after them.", "structure": {"cell": {"a": 3.664, "b": 10.839, "c": 9.07}, "sites": [["Hf", "8f", 0, 0.1328, 0.0325], ["Zr", "4c", 0, 0.4446, 0.25], ["Sb", "4c", 0, 0.7286, 0.25]], "relaxed_in": "r²SCAN", "before_relaxation": {"source": "a calculated one from the Alexandria database", "space_group": "Cmcm", "cell": {"a": 3.655, "b": 10.86, "c": 9.133}, "sites": [["Hf", "8f", 0, 0.1324, 0.0315], ["Zr", "4c", 0, 0.4454, 0.25], ["Sb", "4c", 0, 0.7287, 0.25]]}}, "values": {"formation_energy_eV_per_atom": -0.461, "energy_above_hull_meV_per_atom": 37, "cohesive_energy_eV_per_atom": 5.7, "band_gap_eV": 0.0, "states_at_fermi_level_per_eV_per_atom": 0.51, "unenhanced_sommerfeld_coefficient_mJ_per_K2_per_mol_of_atoms": 1.2, "density_g_per_cm3": 10.51, "volume_Å3_per_atom": 22.51, "magnetic_order": "none", "formation_energy_with_spin_orbit_eV_per_atom": -0.462, "band_gap_with_spin_orbit_eV": 0.0, "states_at_fermi_level_with_spin_orbit_per_eV_per_atom": 0.52, "dimensions_of_bonding": 3, "is_polar": false, "nearest_neighbours_Å": {"Hf–Sb": 2.89, "Zr–Sb": 2.97}, "neighbours": {"Hf": "3 Sb (2 at 2.89 and 1 at 2.97 Å), 5 Hf (1 at 2.94, 2 at 3.19 and 2 at 3.66 Å) and 4 Zr (2 at 3.26 and 2 at 3.38 Å)", "Zr": "3 Sb (2 at 2.97 and 1 at 3.08 Å), 8 Hf (4 at 3.26 and 4 at 3.38 Å) and 2 Zr at 3.66 Å", "Sb": "6 Hf (4 at 2.89 and 2 at 2.97 Å) and 3 Zr (2 at 2.97 and 1 at 3.08 Å)"}, "shortest_distances_of_other_pairs_Å": {"Sb–Sb": 3.66}, "lowest_mixture_of_other_formulas": [{"formula": "Hf3Sb", "space_group": "I-4", "share_of_atoms": 0.5, "formation_energy_eV_per_atom": -0.439, "structure_is_from": "the Materials Project"}, {"formula": "Zr2Sb", "space_group": "I4/mmm", "share_of_atoms": 0.375, "formation_energy_eV_per_atom": -0.745, "structure_is_from": "the Materials Project"}, {"formula": "Hf", "share_of_atoms": 0.125}], "energy_above_that_mixture_meV_per_atom": 37}, "notes_on_the_results": {"notes": ["Another structure of this formula, one from Alexandria in space group P2_1/m, lies 30 meV per atom below the crystal. That structure has a formation energy of −0.491 eV per atom and 22.5 Å³ per atom, and is listed with 8 atoms in its primitive cell. On its own mesh of k-points, that structure's gap is zero in r²SCAN.", "No lower state came from starting with parallel spins."]}, "run_times": {"relaxation_and_ground_state": ["The learned potential PET-MAD, first guess at the structure, which DFT may not use (8 atoms): 11 s on 4 vCPUs (AMD EPYC).", "r²SCAN single point, 5 runs (8 atoms): from 7 s (192 k-points, light settings) to 18 s (600 k-points) on 4 vCPUs (AMD EPYC), summing to 68 s.", "r²SCAN relaxation (8 atoms, 240 k-points, 7 steps): 19 s on 16 vCPUs (Intel Xeon).", "r²SCAN single point with band energies (8 atoms, 288 k-points, bands at 217 k-points): 17 s on 16 vCPUs (Intel Xeon).", "r²SCAN single point with density of states (8 atoms, 96 k-points, 768-point k-mesh for the density of states): 11 s on 4 vCPUs (AMD EPYC).", "r²SCAN+SOC single point with density of states (8 atoms, 96 k-points, 768-point k-mesh for the density of states): 40 s on 16 vCPUs (Intel Xeon).", "Together these used 26 vCPU-minutes."]}}